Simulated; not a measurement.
{"fragment": "CH3NCHCH", "formula": "C3H5N", "face": "CoSi(100)", "about": "Part of a network of reactions for the thermal atomic layer deposition of CoSi on itself. The slab was cut from the crystal at rev-vdW-DF2's lattice (a = 4.419 Å), and is 7.5 Å thick, with its lowest 50% of atoms held and Co and Si outermost. In rev-vdW-DF2 it had the lowest surface energy, by only 1 to 3%, of 29 endings of 6 low-index faces that aren't polar, each in its smallest cell, at chemical potentials midway between those of the film's equilibria with its two neighbouring solids. In rev-vdW-DF2's tests of this slab with Cl, CO and an adatom, a finer k-mesh than the energies' moved an energy of adsorption by up to 0.008 eV (0.5%), a wider cell (where the site was the same) by 0.005 eV (0.3%), and more held layers by 0.01 eV (0.7%), where the percentages are of those energies' mean size. The clean slab has no moment in rev-vdW-DF2, but r²SCAN+rVV10 has a magnetic state that is 20 meV an atom lower, which isn't used.", "method": "Plane-wave PAW DFT. rev-vdW-DF2 made the structures and vibrations, from starts that learned potentials proposed, and r²SCAN+rVV10, optB88-vdW and RPBE are single points on those structures. optB88-vdW is close kin to rev-vdW-DF2, so their agreement shows little, and RPBE has no dispersion, so it binds large fragments too weakly. A star marks what is adsorbed. Each fragment is alone in its cell on a clean face, where a film that grows is crowded and rough. Energies are electronic, with no zero-point energy unless they say so. The slab is Co48Si48, with its lowest 48 atoms held, in a cell of 1.17 nm² by 25 Å, with a dipole correction. Its k-mesh is 2×2 shifted for structures and 3×3 for energies, which are extrapolated from a Gaussian smearing of 0.2 eV. Each energy had a search for lower electronic states. rev-vdW-DF2's also tested for a magnet, and the other methods have spin only where it found one. Free molecules and solids were relaxed in rev-vdW-DF2 too, in cells and meshes of their own, and each method has one cutoff for them and the slab. Atoms count as bonded within 1.22 times the sum of their covalent radii plus 0.1 Å, and hollows of different stacking aren't told apart. Wavenumbers are with the slab held still, so by the reduced mass the stretch of a bond to one of its atoms is too low, by up to about half where that atom is much the lighter.", "search": "The learned potential PET-MAD relaxed 112 starts, which were made by docking it at random sites. It then tried 64 changes to the lowest. Another learned potential relaxed 144 more starts. DFT relaxed 5 of the proposed structures.", "known_errors": ["Against 9 binding energies of H, O and small molecules on Ru, Rh and Ir, derived from measurements, the mean absolute error was 0.33 eV (29% of the mean size) in rev-vdW-DF2, 0.49 (43%) in r²SCAN+rVV10, 0.33 (29%) in optB88-vdW and 0.29 (25%) in RPBE. In rev-vdW-DF2, all of them were too strong. RPBE's error is mostly that of NH₃ and two alkanes, which it binds too weakly or not at all. In rev-vdW-DF2, 7 differences between them of over 0.2 eV (0.61 on average) were 25% off, and 100% had the right sign. So rev-vdW-DF2 missed our pass mark (0.2 eV and 25%, with differences under 50% off and 85% right in sign). Trends between faces are barely tested. No measured case had a halogen, a precursor or a large ligand, or was on Mo or a compound.", "A random 75 early fragments were searched again, about three times as hard and from another seed. In rev-vdW-DF2 that found a state over 0.1 eV lower (3% of a mean formation energy) in 6 of them, by at most 0.8 eV. The larger ones among them had had about 50 to 65 starts on PET-MAD, where later ones have 112."], "first_starts_that_became_something_else_on_PET-MAD": {"CH3NCCH2*": 1, "CH3NCCH* + H*": 1}, "formation_energy_eV": {"reaction": "3 CH4(g) + NH3(g) → CH3NCHCH* + 5 H2(g)", "rev-vdW-DF2": 2.77, "r²SCAN+rVV10": 3.14, "optB88-vdW": 2.69, "RPBE": 4.07, "range": "1.38 eV, 44% of their mean size (0.45 eV without RPBE)", "signs": "agree"}, "in_rev-vdW-DF2": {"bonded": "C to 1 Co and 1 Si; N to 1 Co", "bonds_to_the_slab_Å": {"C1–Si(s)": [1.9], "C1–Co(s)": [2.07], "N5–Co(s)": [1.95]}, "own_bonds_Å": {"C1–H2": 1.1, "C1–C3": 1.45, "C3–H4": 1.1, "C3–N5": 1.32, "N5–C6": 1.47, "C6–H7": 1.1, "C6–H8": 1.1, "C6–H9": 1.1}, "bader_charge_e": -0.95, "bader_charges_e": {"C1": -0.83, "H2": 0.02, "C3": 0.57, "H4": 0.03, "N5": -1.1, "C6": 0.32, "H7": 0.02, "H8": 0.0, "H9": 0.02}, "work_function_eV": {"clean": 4.79, "with_it": 4.23}, "d_band_centre_of_the_bonded_atoms_when_clean_eV": -1.05, "largest_move_of_a_slab_atom_Å": 0.21, "wavenumbers_cm-1": "72 152 168 232 245 339 366 394 544 643 736 900 977 1072 1088 1134 1233 1370 1381 1416 1445 1500 2914 2925 2955 2981 3001", "poses_and_their_eV_above_it_on_the_structures_mesh": [["C to 1 Co and 1 Si; N to 1 Co", 0.0], ["C to 2 Co and 1 Si; N to 1 Co", 0.09], ["C to 2 Co; C to 1 Co; N to 1 Co and 1 Si", 0.25], ["C to 1 Co; N to 1 Co and 1 Si", 0.28]], "structure_Å": "C1 0.00 0.00 1.50; H2 0.67 0.50 2.22; C3 -1.15 -0.52 2.22; H4 -1.09 -0.33 3.30; N5 -2.24 -1.13 1.84; C6 -3.18 -1.50 2.91; H7 -3.41 -2.57 2.85; H8 -2.76 -1.28 3.91; H9 -4.12 -0.94 2.79; Si(s) 1.04 -0.74 0.09; Co(s) -0.05 1.49 0.06; Co(s) -2.89 -1.62 0.07"}, "run_times": ["a search for a fragment's poses with the learned potential PET-MAD (105 atoms): 762 s on 16 vCPUs (AMD EPYC).", "relaxations with a learned potential, and not DFT (105 atoms): 22 s on one shared H100.", "rev-vdW-DF2 relaxation of a slab, 6 runs (96 to 105 atoms): 26 to 220 s each on 16 vCPUs (AMD EPYC).", "rev-vdW-DF2 single point on a slab, with a search for lower electronic states, 3 runs (96 to 105 atoms): 18 to 816 s each on 16 vCPUs (AMD EPYC).", "r²SCAN+rVV10 single point on a slab, with a search for lower electronic states, 2 runs (96 to 105 atoms): 173 to 243 s each on 16 vCPUs (AMD EPYC).", "optB88-vdW single point on a slab, with a search for lower electronic states, 2 runs (96 to 105 atoms): 42 to 88 s each on 16 vCPUs (AMD EPYC).", "RPBE single point on a slab, with a search for lower electronic states, 2 runs (96 to 105 atoms): 36 to 63 s each on 16 vCPUs (AMD EPYC).", "rev-vdW-DF2 force constants of an adsorbate by finite differences in the DFT code, 2 runs (105 atoms): 703 to 920 s each on 16 vCPUs (AMD EPYC)."]}